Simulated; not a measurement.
{"title": "Electromigration: the electrons' wind on La as it jumps into a vacancy of LaSi2", "method": "Plane-wave PAW DFT, at 570 eV with a Fermi–Dirac smearing of 0.1 eV and no spin–orbit coupling, in a cell of 108 sites at the cold lattice. r²SCAN relaxed this named jump's ends, from shaken starts, and its path, by a nudged elastic band of five images that also tried three routes to the side, and searched its start and top for lower electronic states. Other routes through the crystal weren't searched here. On a spline through that band, and with no further relaxation, 15 images (half of them by symmetry) gave self-consistent Hamiltonians on 4×4×4 k-points, which the program projected on s, p and d orbitals on 2×2×2. The highest energy is that of a parabola through the top three. The wind is from our own script, and not from that program. It sets each Hamiltonian into the infinite crystal, solves for the scattered waves at the Fermi level (broadened by 0.06 eV) to all orders, fills them as a current would with one relaxation time for all, and sums their work on the atom and its yielding neighbours. Between images it interpolates the Hamiltonians by a cubic, and takes more points of that wherever the force peaks. PBEsol, RPBE and LAK take the same path, scaled to each one's own volume of the crystal, and start from the same spin state. This is a jump in the bulk, whereas atoms in a thin line mostly move along its boundaries and faces. LAK's energies aren't given.", "our tests": "From cells of 64 sites to ones of 108 or 125, r²SCAN's K changed by 1 to 11% for the own atoms of Al, Cu and Mo, by 9 µΩ·cm (over half of a value near zero) for Rh's, and by 40% for Ni in NiAl. From about 100 sites to twice as many, it changed by 7% for that jump and by 4% for one of Al in CuAl2. Twice as many images changed it by 2% or less for Mn in Cu and Nb in Al3Nb, by 3 and 12 µΩ·cm (17% and nearly all, of values near zero) for Ir in IrAl and Rh in RhSi, and by 6 to 48% for Co in Cu, Rh, Ir, W and Co2Si, whose electronic state seems to switch on the way. A band of 11 images changed it by at most 5% in five crooked jumps, and twice the broadening raised Mo's by 11%. On unrelaxed jumps in PBEsol, a rough second route through the program's own linear response gave the force at the top within about 15% in Cu and Al and 35% in Mo. The single relaxation time is untested, and matters most where electrons and holes nearly cancel.", "lab check": "This method missed its lab check. Against 14 firmly measured effective charges times resistivities, nearly all in noble or simple metals, the main method had the wrong sign in 1 (sodium, whose cold cell distorted), and erred by a factor of 1.7 on average, with a wrong sign counted as tenfold. Against 14 less certain ones it had the wrong sign in 4, and the factor was 3.3. In transition metals its sign was wrong in 3 of 4. Most measurements include the direct force, and laboratories differ severalfold. We found none for Ru, Mo, Rh, Ir, W or a compound.", "host": {"formula": "LaSi2", "structure": "ThSi2 type", "space group": "I4_1/amd (141)", "a, b and c in r²SCAN, Å": [4.372, 4.372, 13.724]}, "jump": {"sites": "from the La site to another", "length, Å": 4.07, "in units of a, b and c": [0.0, -0.5, 0.25], "its path, in r²SCAN": "With its copies this jump leads through the whole crystal."}, "result": {"about": "K is the current's work over the whole jump, divided by the jump's length, the charge e and the current density. It's negative where the atom is pushed along the electrons' flow, towards the anode, and K over the metal's resistivity is the wind's part of this jump's effective charge Z*. The field's direct force isn't in it. An element's measured Z* combines all the jumps that carry it through the crystal, and a solute's also has the flow of vacancies around it.", "the wind's coefficient K, in µΩ·cm, for a current along the jump": {"r²SCAN": -122, "PBEsol": -142, "RPBE": -124, "LAK": -115}, "K with the Fermi level 0.05 eV lower and higher, in r²SCAN": [-129, -118], "direction": "As calculated, with the current along the jump, the wind pushes it along the electrons' flow in each method, and their range is 21% of their mean. K's real sign may be the opposite, since this method often had the wrong sign against the few, uncertain measurements in transition metals. This record's doubts may reach the sign too.", "K for other currents, over the jump's length in their direction, in r²SCAN": {"along c": -71, "across c": -250}, "the size of its mean force at 10 MA/cm², in r²SCAN, eV/µm": 0.12, "the highest energy over the start, with no current, eV": {"r²SCAN": 3.28, "PBEsol": 3.5, "RPBE": 3.05}, "rates": {"about": "The common logarithm of (kT/h) exp(−E/kT), per second, for this jump once the vacancy is there, with the highest energy as E. The prefactor is assumed, so it may be a power of ten or two off. In our tests, larger cells changed such barriers by up to 7%, or by up to about 2.5 powers of ten at 105 °C.", "105 °C": {"r²SCAN": -30.8, "PBEsol": -33.7, "RPBE": -27.8}, "400 °C": {"r²SCAN": -11.4, "PBEsol": -13.1, "RPBE": -9.7}}}, "along the path, in r²SCAN": {"the atom's progress along the jump at each image, Å": [0.03, 0.24, 0.47, 0.74, 1.05, 1.37, 1.7, 2.03, 2.37, 2.69, 3.02, 3.33, 3.6, 3.83, 4.03], "energy at each image, eV": [0.0, 0.15, 0.54, 1.13, 1.84, 2.54, 3.07, 3.28, 3.07, 2.54, 1.84, 1.13, 0.54, 0.15, 0.0], "K in each stretch between images, µΩ·cm": [-82, -89, -102, -145, -174, -150, -101, -101, -150, -174, -145, -102, -89, -82], "its nearest atoms in r²SCAN, Å": {"at the start": ["1 Si at 3.12", "1 Si at 3.13", "1 Si at 3.15", "1 Si at 3.16", "2 Si at 3.24", "1 Si at 3.29", "1 Si at 3.30", "2 Si at 3.31", "2 Si at 3.32"], "at the top": ["2 Si at 2.88", "2 Si at 2.89"]}, "the whole defect's resistivity, µΩ·cm per at.%": {"by our script, with Ziman's formula, along the jump": {"at the start": 14.1, "at the middle image": 35.0}, "at the start, as a mean over directions": {"by that formula": 12.8, "by the program's own solver, in r²SCAN": 11.5}}}, "doubts": ["Some of these results are doubtful; see the notes after them."], "series": ["The electrons' wind on the host atoms in conductors for wiring"], "structures, in r²SCAN": {"crystal": {"primitive vectors, Å": [[0.0, -4.3717, 0.0], [-4.3717, 0.0, 0.0], [2.1859, -2.1859, -6.8622]], "atoms, Å": ["La -2.1859 -2.1859 0", "La 0 -2.1859 -3.4311", "Si -2.1859 -4.3717 -2.2624", "Si -2.1859 -2.1859 -5.6935", "Si -2.1859 -4.3717 -4.5998", "Si 0 -4.3717 -1.1687"], "supercell, in primitive vectors": [[0, -3, 0], [-3, 0, 0], [1, -1, -2]]}, "the jump's two sites, Å": [[-2.1859, -2.1859, 0.0], [-2.1859, -4.3717, 3.4311]], "the atom and its nearest at the start, from its first site": ["La -0.001 -0.021 0.028", "Si -2.175 -0.029 2.269", "Si 2.179 -0.029 2.27", "Si 0.002 -2.186 -2.262", "Si 0.001 2.176 -2.244", "Si 2.115 -2.185 1.176", "Si -2.122 -2.185 1.175", "Si -2.186 2.158 1.183", "Si 2.186 2.158 1.183", "Si -2.205 -2.184 -1.153", "Si 2.205 -2.184 -1.153", "Si -2.19 2.184 -1.154", "Si 2.189 2.183 -1.154", "La 0.002 2.199 3.438", "La -2.183 -0.001 -3.43", "La 2.186 0.001 -3.43", "La -0.002 -4.351 0.029", "La 4.377 -0.002 0", "La -4.38 -0.003 -0.001", "La -0.001 4.372 0.008"], "the atom and its nearest at the top, from its first site": ["La 0 -1.093 1.715", "Si 2.475 -2.428 1.072", "Si -2.475 0.241 2.359", "Si -2.478 -2.425 1.073", "Si 2.478 0.239 2.359", "Si -2.172 -2.215 -1.189", "Si 2.172 0.029 4.62", "Si -2.173 0.029 4.621", "Si 2.173 -2.215 -1.19", "La 0 -4.483 -0.037", "La 0 2.297 3.468", "Si -2.144 -4.452 2.245", "Si 2.144 2.266 1.186", "Si 2.154 -4.456 2.244", "Si -2.154 2.27 1.187", "Si 0.001 -2.173 -2.243", "Si -0.001 -0.013 5.674"]}, "notes_on_the_results": {"doubts": ["In RPBE an image's Hamiltonian is unconverged, weakly projected, or over 0.04 eV from its run's levels."]}, "run_times": ["r²SCAN relaxation of the perfect crystal (6 atoms): 27 s on 8 vCPUs (Intel Xeon).", "r²SCAN relaxations and nudged elastic band in the DFT code (107 atoms): 3,200 s on 16 vCPUs (AMD EPYC).", "r²SCAN single points along a jump, with their models in local orbitals, in the DFT code (107 atoms): 2,339 s on 32 vCPUs (AMD EPYC).", "PBEsol stresses of the perfect crystal, for its volume, in the DFT code (6 atoms): 59 s on 8 vCPUs (AMD EPYC).", "PBEsol single points along a jump, with their models in local orbitals, in the DFT code (107 atoms): 4,552 s on 32 vCPUs (AMD EPYC 9755).", "RPBE stresses of the perfect crystal, for its volume, in the DFT code (6 atoms): 58 s on 8 vCPUs (AMD EPYC).", "RPBE single points along a jump, with their models in local orbitals, in the DFT code (107 atoms): 3,549 s on 32 vCPUs (Intel Xeon).", "LAK stresses of the perfect crystal, for its volume, in the DFT code (6 atoms): 75 s on 8 vCPUs (AMD EPYC).", "LAK single points along a jump, with their models in local orbitals, in the DFT code (107 atoms): 6,153 s on 32 vCPUs (Intel Xeon).", "r²SCAN residual resistivity in the DFT code (107 atoms): 313 s on 16 vCPUs (AMD EPYC)."]}